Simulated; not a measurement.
{"formula": "Y2Ni2Pt5Cu", "space_group": "P4/mbm", "property": "electric field gradients and quadrupole couplings", "method": {"name": "r²SCAN", "program": "our DFT code", "known_error": "These runs use our DFT code's usual PAW data, as the ground state did."}, "notes": ["The gradients are for atoms at rest. Vzz is the tensor's principal value of largest size. A coupling is the size of eQVzz/h, for the isotope's tabulated quadrupole moment Q (Stone, IAEA, INDC(NDS)-0833, 2021). A site's number counts its element's sites in the structure's order.", "Spin–orbit coupling is left out, which can move the gradients at and beside Pt. In our tests it moved some heavy elements' by next to nothing, and Bi's in Bi₂Se₃ by over half.", "The gradients are those of the magnetic state, whose order, uneven filling of the orbitals or slight distortion can give a site a gradient or an asymmetry that the structure's symmetry forbids. Where it makes a site's atoms differ, the largest is given. An NQR line leaves out the hyperfine field of that order, which would split it.", "The remaining notes are on the crystal's structure and ground state.", "r²SCAN can give a metal moments that are too large, or that the real one lacks, and can choose the wrong order."], "caution": "Some of these results are doubtful; see the notes after them.", "values": {"sites": {"Y": {"Vzz_1e21_V_per_m2": -3.32, "asymmetry": 0.6}, "Ni": {"Vzz_1e21_V_per_m2": 0.48, "asymmetry": 0.99, "isotope": "61Ni", "quadrupole_coupling_size_MHz": 1.87, "highest_NQR_line_MHz": 1.08}, "Pt1": {"Vzz_1e21_V_per_m2": -20.2, "asymmetry": 0.4, "Vzz_axis": "at right angles to c"}, "Pt2": {"Vzz_1e21_V_per_m2": -15.3, "asymmetry": 0.37, "Vzz_axis": "at right angles to c"}, "Cu": {"Vzz_1e21_V_per_m2": -2.86, "asymmetry": 0.0, "isotope": "63Cu", "quadrupole_coupling_size_MHz": 15.2, "highest_NQR_line_MHz": 7.6}}}, "structure": {"cell": {"a": 9.114, "c": 3.883}, "sites": [["Y", "4g", 0.1761, 0.6761, 0], ["Ni", "4g", 0.3764, 0.8764, 0], ["Pt", "2c", 0, 0.5, 0.5], ["Pt", "8j", 0.0655, 0.2033, 0.5], ["Cu", "2a", 0, 0, 0]], "relaxed_in": "r²SCAN", "starting_structure": "a calculated one from the Alexandria database"}, "ground_state": {"method": "r²SCAN", "program": "our DFT code", "energy_above_hull_meV_per_atom": 37, "magnetic_order": "ferromagnetic"}, "notes_on_the_results": {"notes": ["By Löwdin's projections in our DFT code, Pt1's d orbitals hold 9.00 electrons, and dxy + dx²−y² − (dxz + dyz)/2 − dz² is +0.07, with z along the axis of Vzz; Pt2's d orbitals hold 9.07 electrons, and dxy + dx²−y² − (dxz + dyz)/2 − dz² is +0.08, with z along the axis of Vzz. These counts move charge from anions to cations, so they compare only between sites with like neighbours, and to about 0.03 electron. A positive imbalance makes Vzz more positive, but uneven p orbitals, which aren't counted, often outweigh it.", "The gradient at Pt1 and Pt2 is what is left of large parts that cancel.", "The gradient at Ni is less sure than the known error says. In our repeats of gradients over 0.3 × 10²¹ V/m² that passed our other checks, our DFT code's and VASP's sizes differed by over a quarter at 17 of 48 sites of Ni, against 4% of the sites of most other elements.", "At Y, Ni and Cu, a coarser mesh of k-points may change the gradient by up to a quarter, or by 0.04 × 10²¹ V/m² where it is small.", "We haven't compared a gradient at Pt1 and Pt2 with measurement, so the known error doesn't cover it.", "Where the asymmetry is near 1, Vzz's sign and axis say little."]}, "run_times": {"this_property": ["Our DFT code, r²SCAN single point with electric field gradients (20 atoms, 550 k-points, spin-polarised): 2.4 min on 16 vCPUs (Intel Xeon).", "Our DFT code, r²SCAN single point with electric field gradients on a coarser k-mesh as a check (20 atoms, 288 k-points, spin-polarised): 97 s on 16 vCPUs (Intel Xeon).", "Our DFT code, r²SCAN single point (20 atoms, 288 k-points, spin-polarised): 1.8 min on 16 vCPUs (Intel Xeon).", "Together these used 93 vCPU-minutes."]}}